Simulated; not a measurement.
{"formula": "La3RhGa3Si2", "space_group": "P-62m", "property": "orbital make-up of the electronic states", "method": {"name": "r²SCAN, with Löwdin's projections of the states", "program": "our DFT code", "known_error": "In our tests on 61 crystals, our DFT code and VASP agreed within 0.05 eV on a centre and 1 point on a share nine times in ten, but another choice of orbitals often changes a share by 10 to 60% of itself, and typically moves a centre by 0.1 eV, or by 0.3 for an early metal's d and 0.7 for a metal's p."}, "notes": ["Our DFT code projects the states on free atoms' orbitals, made orthogonal by Löwdin's method, and our own script averages over energy, so counts and shares are approximate.", "A shell's centre is the mean energy of the middle 80% of its filled states, over all its element's atoms, and its marks are the means around their 10% and 90% points. Its count includes its share of the bonds, so a formally empty shell has one too.", "Energies are from the Fermi level, and states are counted down to −12 eV, or −17 for La 5d, Ga 4s, Ga 4p and Si 3p. A shell may have gaps between its marks, so its centre is a mean and needn't be a level. Weight in a distant band can pull a mark far out, and the centre too.", "Densities of states are of both spins, and are converged to about 5%, except beside narrow peaks and in dips. Those at the Fermi level are averaged over about 0.1 eV, so beside a steep edge they take in its tail.", "The rest of the states lies in shells that aren't named, such as most elements' outer s, or in no orbital, as between the atoms. Most metals' empty p shells aren't projected on, so their neighbours' counts and shares take in part of that weight.", "The d shell of La is wide enough to take in part of the neighbours' states, so its weight in the filled states and at the Fermi level can be too high.", "The f shell of La is empty in the free atom, so its count is mixed in from other states, and its weight in the filled states and at the Fermi level depends much on the projection."], "values": {"filled_shells": {"La 5d": {"electrons_per_atom": 2.2, "centre_eV": -2.56, "lower_mark_eV": -7.2, "upper_mark_eV": -0.4}, "La 4f": {"electrons_per_atom": 0.2, "centre_eV": -1.89, "lower_mark_eV": -4.8, "upper_mark_eV": -0.4}, "Rh 4d": {"electrons_per_atom": 8.2, "centre_eV": -2.64, "lower_mark_eV": -3.9, "upper_mark_eV": -1.6}, "Ga 4s": {"electrons_per_atom": 1.1, "centre_eV": -6.5, "lower_mark_eV": -8.8, "upper_mark_eV": -2.6}, "Ga 4p": {"electrons_per_atom": 2.0, "centre_eV": -3.03, "lower_mark_eV": -7.5, "upper_mark_eV": -0.7}, "Si 3p": {"electrons_per_atom": 2.8, "centre_eV": -2.25, "lower_mark_eV": -5.3, "upper_mark_eV": -1.0}}, "states_at_the_fermi_level_per_eV_per_atom": 0.34, "mean_states_per_eV_per_atom_in_ranges_from_the_fermi_level": {"−1.5 to 0 eV": 0.5, "−0.3 to 0 eV": 0.35, "0 to 0.3 eV": 0.46, "0 to 1.5 eV": 0.59}, "shares_at_the_fermi_level_percent": {"La 5d": 47, "Ga 4p": 19, "Rh 4d": 12, "Si 3p": 6, "La 4f": 5, "Ga 4s": 4, "the rest": 6}, "states_at_the_fermi_level_per_eV_per_atom_of_its_element": {"La 5d": 0.47, "La 4f": 0.054, "Rh 4d": 0.36, "Ga 4s": 0.043, "Ga 4p": 0.2, "Si 3p": 0.097}}, "structure": {"cell": {"a": 7.213, "c": 4.385}, "sites": [["La", "3f", 0.4078, 0, 0], ["Rh", "1a", 0, 0, 0], ["Ga", "3g", 0.7746, 0, 0.5], ["Si", "2d", "1/3", "2/3", 0.5]], "relaxed_in": "r²SCAN", "starting_structure": "a calculated one from the Alexandria database"}, "ground_state": {"method": "r²SCAN", "program": "our DFT code", "energy_above_hull_meV_per_atom": 158, "magnetic_order": "none"}, "notes_on_the_results": {"notes": ["Within 1.5 eV of the Fermi level the density of states, per eV and atom and averaged over about 0.1 eV, is highest (1.28) at the upper end of that range. Within 1.5 eV of the Fermi level it is lowest (0.32) at −0.05 eV."]}, "run_times": {"this_property": ["Our DFT code, r²SCAN single point with density of states (9 atoms, 288 k-points, 1,815-point k-mesh for the density of states): 27 s on 16 vCPUs (Intel Xeon)."]}}